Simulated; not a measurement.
{"material": "amorphous Si₅₅B₂₃Al₂₂ oxide", "family": "silicate glasses and oxynitrides", "design": {"base": "Si", "second": "Al", "second_percent": 22, "third": "B", "third_percent": 23, "fourth": null, "fourth_percent": 0, "nitrogen": 0}, "nominal_atomic_percent": {"Al": 7.93, "B": 8.29, "O": 63.96, "Si": 19.82}, "method": "One cell of this glass, which learned potentials quenched from the melt and DFT then relaxed. One cell's values scatter about the glass's. Springs kept the hot anions from pairing. So fast a quench leaves more disorder than a real glass has, and the composition may really crystallise or unmix. VASP then calculated the cells in r²SCAN+rVV10 at one k-point, without spin. A cell counts as relaxed if no force is over 0.15 eV/Å. A learned potential proposes how the ions follow a strain or a field, and directions in which it slides are pinned. That can leave one cell's modulus a fifth too high. The moduli are Voigt's averages, an upper bound. Neighbours are counted within 1.32 times the cation's usual distance to its three nearest anions, and their means are over the cations. The mean bond length averages each kind of bond's median. The formation energy is from the elements' crystals and molecules, whose runs had their own cutoff and k-meshes, with no correction. The electrons' responses are plain r²SCAN's. The spectrum is of independent electrons on a finer mesh, with the empty bands raised by HSE06's shift. Tauc's line is fitted where α is 30,000 to 200,000 per cm, and no gap is given where it ends well below the cells' lowest transitions. The index is at 633 nm, from ε∞ in a finite field, with that spectrum's dispersion.", "check_against_measurements": {"summary": "Against measurements on dense films and bulk glasses of oxides and oxynitrides, this method's mean error, and its root-mean-square error in a change, were: density 1% low and 5% (45 cases); Young's modulus 18% low and 21% (29 cases); index 1% high and 3% (34 cases); dielectric constant κ 3% low and 37% (76 cases); Tauc gap 13% low and 23% (31 cases, and 1 with no value). Over amorphous materials of all sorts, they were 1% high and 2% for 50 bond lengths, and 1% high and 13% for 53 coordination numbers. No formation energy or thermal conductivity was compared.", "properties": {"density": {"bar": "met", "least_change_taken_as_resolved": "12%"}, "Young's modulus": {"bar": "missed, with an error in a change of 21% (23% among films), against a bar of 11% and 64% for predicting no change", "least_change_taken_as_resolved": "26%"}, "refractive index": {"bar": "missed, with an error in a change of 4.1% among films, against a bar of 3.5% and 19% for predicting no change", "least_change_taken_as_resolved": "7%"}, "dielectric constant κ": {"bar": "missed, with an error in a change of 37% (45% among films), against a bar of 15% and 90% for predicting no change", "least_change_taken_as_resolved": "57%"}, "Tauc gap": {"bar": "missed, with an error in a change of 23%, against a bar of 9% and 39% for predicting no change", "least_change_taken_as_resolved": "26%"}, "mean bond length": {"bar": "missed, with an error in a change of 2.7% among films, against a bar of 2% and 22% for predicting no change", "least_change_taken_as_resolved": "4%"}, "mean coordination number": {"bar": "missed, with an error in a change of 13% (15% among films), against a bar of 10% and 69% for predicting no change", "least_change_taken_as_resolved": "17%"}}}, "atoms_in_the_cell": {"Al": 7, "B": 9, "O": 64, "Si": 20}, "density_g_per_cm3": 2.202, "youngs_modulus_gpa": 61.847, "mean_coordination": 3.75, "mean_bond_length_angstrom": 1.588, "formation_energy_ev_per_atom": -2.905, "static_dielectric_constant": 4.143, "refractive_index": 1.482, "tauc_gap_ev": 7.805, "bulk_modulus_gpa": 40.113, "shear_modulus_gpa": 24.878, "electronic_dielectric_constant": 2.172, "hse06_gap_between_levels_at_gamma_ev": 6.969, "failures": [], "structure_from_the_learned_potential": {"cubic_cell_side_angstrom": 11.217, "positions_angstrom": {"Al": [[3.328, 2.319, 7.037], [1.682, 6.403, 8.128], [6.445, 8.019, 9.89], [10.878, 9.02, 6.989], [9.035, 7.1, 0.024], [6.0, 3.522, 8.15], [0.775, 0.081, 4.163]], "B": [[2.344, 9.076, 4.604], [1.735, 1.109, 1.773], [6.141, 3.168, 11.039], [6.733, 7.576, 5.839], [9.106, 7.259, 8.594], [9.324, 7.419, 5.541], [5.071, 10.415, 10.523], [5.053, 0.965, 6.855], [1.377, 2.743, 5.042]], "O": [[9.819, 4.026, 6.374], [6.463, 8.879, 6.075], [8.169, 7.4, 9.638], [9.414, 1.551, 6.722], [5.842, 7.095, 11.216], [7.35, 3.355, 0.341], [10.648, 7.295, 10.714], [7.828, 2.835, 5.105], [5.166, 0.541, 10.933], [9.923, 8.719, 5.403], [0.652, 5.248, 7.447], [6.682, 10.178, 1.903], [3.026, 9.579, 8.161], [9.386, 5.968, 8.194], [1.913, 0.497, 2.942], [5.054, 2.846, 0.89], [5.148, 2.353, 7.121], [11.021, 10.723, 6.984], [3.774, 9.909, 10.59], [0.842, 2.763, 10.345], [7.368, 1.24, 3.023], [4.827, 0.737, 2.353], [1.797, 6.607, 9.802], [1.286, 9.127, 10.186], [8.006, 7.134, 5.514], [1.479, 7.546, 1.085], [5.012, 4.91, 7.82], [3.935, 7.231, 1.887], [5.517, 5.225, 1.787], [3.337, 6.916, 7.431], [0.574, 1.53, 5.346], [3.774, 0.635, 6.625], [8.469, 9.01, 3.389], [10.36, 10.876, 3.836], [1.947, 5.913, 3.112], [2.781, 1.369, 0.884], [2.236, 8.522, 3.377], [0.491, 1.569, 1.431], [1.888, 0.348, 9.573], [6.451, 7.61, 2.516], [9.927, 3.291, 0.57], [9.667, 8.333, 8.01], [1.486, 10.001, 5.056], [1.178, 8.037, 7.225], [8.228, 10.704, 5.396], [3.281, 8.617, 5.526], [8.678, 5.608, 0.812], [2.402, 3.07, 5.801], [0.48, 1.868, 7.965], [10.278, 6.504, 5.785], [7.643, 3.368, 7.686], [1.055, 3.428, 3.902], [1.095, 4.127, 1.391], [6.168, 0.185, 6.864], [8.394, 3.695, 2.68], [3.388, 3.776, 2.697], [8.36, 8.451, 0.838], [2.842, 2.636, 8.648], [5.714, 3.176, 9.822], [6.125, 9.719, 10.136], [5.654, 7.489, 8.463], [5.746, 6.652, 6.017], [5.821, 10.732, 4.357], [5.86, 3.275, 3.461]], "Si": [[5.445, 6.829, 1.501], [1.856, 4.334, 2.798], [10.343, 5.396, 6.994], [2.775, 8.485, 7.039], [6.203, 0.113, 2.912], [2.475, 10.067, 9.645], [0.984, 7.616, 10.765], [6.668, 10.421, 5.695], [7.415, 2.773, 3.57], [8.61, 4.057, 1.101], [1.545, 1.895, 9.193], [5.017, 6.446, 7.473], [7.501, 8.789, 2.112], [8.615, 2.949, 6.512], [9.252, 9.933, 4.424], [4.932, 3.849, 2.298], [10.937, 1.081, 6.818], [2.41, 7.292, 2.354], [0.269, 2.954, 0.61], [4.377, 1.258, 0.91]]}}, "structure_relaxed_by_dft": {"cubic_cell_side_angstrom": 11.218, "positions_angstrom": {"Al": [[3.331, 2.32, 7.048], [1.689, 6.408, 8.121], [6.448, 8.019, 9.868], [10.881, 9.022, 6.985], [9.03, 7.101, 0.021], [5.989, 3.522, 8.146], [0.772, 0.089, 4.171]], "B": [[2.345, 9.082, 4.598], [1.738, 1.112, 1.783], [6.141, 3.174, 11.044], [6.735, 7.567, 5.831], [9.114, 7.259, 8.595], [9.325, 7.416, 5.541], [5.074, 10.412, 10.517], [5.042, 0.948, 6.862], [1.378, 2.749, 5.05]], "O": [[9.818, 4.029, 6.367], [6.474, 8.871, 6.079], [8.17, 7.403, 9.638], [9.42, 1.56, 6.743], [5.852, 7.122, 11.213], [7.343, 3.345, 0.363], [10.645, 7.284, 10.703], [7.833, 2.818, 5.105], [5.168, 0.538, 10.939], [9.915, 8.722, 5.41], [0.662, 5.248, 7.443], [6.665, 10.169, 1.903], [3.031, 9.582, 8.171], [9.391, 5.966, 8.191], [1.919, 0.511, 2.96], [5.052, 2.847, 0.886], [5.146, 2.342, 7.127], [11.022, 10.724, 6.977], [3.773, 9.91, 10.604], [0.841, 2.756, 10.351], [7.365, 1.238, 3.019], [4.825, 0.741, 2.355], [1.806, 6.61, 9.797], [1.283, 9.124, 10.187], [8.01, 7.121, 5.515], [1.47, 7.54, 1.083], [4.99, 4.899, 7.799], [3.935, 7.235, 1.872], [5.51, 5.228, 1.758], [3.339, 6.927, 7.427], [0.571, 1.533, 5.349], [3.756, 0.631, 6.629], [8.448, 9.025, 3.409], [10.36, 10.881, 3.843], [1.954, 5.92, 3.119], [2.784, 1.372, 0.885], [2.244, 8.53, 3.369], [0.492, 1.572, 1.437], [1.891, 0.345, 9.583], [6.454, 7.604, 2.516], [9.929, 3.305, 0.563], [9.682, 8.329, 8.012], [1.473, 9.996, 5.054], [1.181, 8.043, 7.228], [8.228, 10.715, 5.412], [3.288, 8.634, 5.527], [8.66, 5.613, 0.807], [2.395, 3.072, 5.823], [0.499, 1.865, 7.965], [10.287, 6.506, 5.783], [7.634, 3.379, 7.681], [1.06, 3.435, 3.91], [1.1, 4.126, 1.392], [6.155, 0.165, 6.882], [8.408, 3.694, 2.683], [3.391, 3.775, 2.699], [8.388, 8.45, 0.86], [2.858, 2.631, 8.665], [5.722, 3.199, 9.823], [6.122, 9.719, 10.1], [5.668, 7.467, 8.444], [5.735, 6.648, 5.997], [5.827, 10.736, 4.366], [5.872, 3.29, 3.452]], "Si": [[5.444, 6.835, 1.492], [1.859, 4.34, 2.801], [10.351, 5.394, 6.992], [2.779, 8.498, 7.039], [6.2, 0.109, 2.915], [2.474, 10.065, 9.655], [0.982, 7.61, 10.763], [6.669, 10.415, 5.707], [7.423, 2.773, 3.569], [8.608, 4.059, 1.1], [1.553, 1.892, 9.203], [5.008, 6.438, 7.454], [7.502, 8.789, 2.117], [8.615, 2.951, 6.514], [9.249, 9.943, 4.435], [4.933, 3.857, 2.294], [10.943, 1.083, 6.822], [2.411, 7.297, 2.35], [0.268, 2.955, 0.613], [4.378, 1.261, 0.911]]}}, "run_times": ["melt and quench on the learned potential PET-MAD-S 1.6 (with VASP's single points, to correct its pressure), 6 runs (97 to 100 atoms): 4,349 to 8,444 s each on 4 vCPUs (AMD EPYC).", "r²SCAN+rVV10 relaxation in VASP, 6 runs (97 to 100 atoms): 252 to 565 s each on 16 vCPUs (AMD EPYC, Intel Xeon).", "r²SCAN response to a field in VASP, 4 runs (97 to 100 atoms): 727 to 1,566 s each on 16 vCPUs (AMD EPYC, Intel Xeon).", "r²SCAN response to a field in VASP (again, by damped steps, as the Born charges had missed their sum rule), 3 runs (100 atoms): 1,271 to 2,083 s each on 16 vCPUs (AMD EPYC, Intel Xeon).", "r²SCAN+rVV10 force constants in VASP, 4 runs (97 to 100 atoms): 395 to 726 s each on 16 vCPUs (AMD EPYC, Intel Xeon).", "r²SCAN+rVV10 elastic constants in VASP, 6 runs (97 to 100 atoms): 654 to 1,233 s each on 16 vCPUs (AMD EPYC).", "HSE06 levels in VASP, 4 runs (97 to 100 atoms): 77 to 182 s each on 16 vCPUs (AMD EPYC, Intel Xeon).", "r²SCAN optical spectrum in VASP, 4 runs (97 to 100 atoms): 360 to 509 s each on 16 vCPUs (AMD EPYC, Intel Xeon)."]}